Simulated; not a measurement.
{"formula": "Sc6GeTe3Se2", "space_group": "C2/m", "property": "Bader charges", "method": {"name": "r²SCAN, with Bader's analysis of the density", "program": "our DFT code", "known_error": "In our tests on over 100 crystals, our DFT code's and VASP's mean charges of an element differed by 0.01 e in the median, and by about 0.3 e at most, in perchlorates, where our DFT code's match a calculation with all the electrons."}, "notes": ["A Bader charge is not an oxidation state: in a salt it's usually smaller, and in an alloy it also counts how the atoms share the space.", "Our own script averages the atoms' charges, and gives any maximum of the density on a bond between two like atoms of a non-metal or metalloid to those atoms.", "Electrons between the atoms, as in an electride, count as an atom's unless the density has a maximum there.", "The values leave out spin–orbit coupling."], "values": {"mean_charges_e": {"Sc": 1.57, "Ge": -2.16, "Te": -1.36, "Se": -1.58}, "mean_basin_volumes_Å3": {"Sc": 12.1, "Ge": 31.8, "Te": 37.2, "Se": 30.3}}, "structure": {"cell": {"a": 6.925, "b": 11.98, "c": 7.049, "beta": 109.08}, "sites": [["Sc", "4i", 0.2498, 0, 0.7835], ["Sc", "8j", 0.2326, 0.1615, 0.2151], ["Ge", "2a", 0, 0, 0], ["Te", "2d", 0, 0.5, 0.5], ["Te", "4h", 0, 0.1693, 0.5], ["Se", "4g", 0, 0.3339, 0]], "relaxed_in": "r²SCAN", "starting_structure": "a calculated one from the Alexandria database"}, "ground_state": {"method": "r²SCAN", "program": "our DFT code", "energy_above_hull_meV_per_atom": 14, "magnetic_order": "none"}, "run_times": {"this_property": ["Our DFT code, r²SCAN single point with Bader charges (12 atoms, 7×7×7 k-mesh): 23 s on 16 vCPUs (AMD EPYC)."]}}